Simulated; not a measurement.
{"material": "amorphous SiO₂/largely crystalline HfO₂ with an oxide layer of 50% W and 50% Yb, at 10.9×10¹⁴ cations/cm²", "family": "thinner and thicker dipole layers between amorphous silica and largely crystalline hafnia", "design": {"dopant": "Yb", "codopant": "W", "share": 50, "cations": 12}, "added_cations_1e14_per_cm2": {"W": 5.44, "Yb": 5.44}, "method": "Learned potentials made this structure. NEP89 quenched the two films, and PET-MAD relaxed them, and then, with every mass set to 25 u, melted the middle of the stack at 5000 K, held it at 3200 K for 4.5 ps, cooled it to 1400 K in 9 ps and then to 100 K, and relaxed it. r²SCAN in VASP at 420 eV (PAW, Γ point, dipole correction) then relaxed it for up to 12 steps, towards 0.12 eV/Å. Atoms tagged 0 stayed where the potentials put them, and those tagged 2 moved as one body. A threshold shift is the vacuum step of a blank, which is the same stack with a layer of HfO₂, less this stack's. The learned potential is poor for open 4f shells, so it melted Lu in place of Yb, and only the DFT relaxation tells the two apart. There Yb is trivalent, with its 4f electrons held in the core, so their levels are left out of the gap. Our DFT code has no PAW file of Eu, Gd or Yb with 4f in the core, so VASP calculated these cells. The undoped ones are our DFT code's. The blank's layer has as many cations as this one. What HSE06 adds to the blank is taken from a blank with eight. No cell was tested for whether bonds still join the silica to the hafnia.", "check_against_measurements": "At this dose the method failed its check. With La, Al and Y, mean shifts from the blank were 0.37 V off, where predicting no shift gives 0.29, though the three came out in the measured order. From the stack with no layer, which wasn't the check's zero, they were 0.20 V off. The measured values were interpolated or scaled from other doses, and the other elements and quantities are unchecked at this one. No measured shift was compared for W. No measured shift was compared for Yb.", "limits": "There is no silicon channel, gate metal or fixed charge, and the layer was put at the interface by hand. The potentials have no explicit long-range electrostatics. PET-MAD's energies favour large dipoles more than r²SCAN's do, so it probably exaggerates differences between layers. The slab's free faces can set its gap. The melt's height is fixed by an assumed volume for each oxide, which the added thickness mostly repeats.", "note": "This is one small glass. Its step scatters from glass to glass by 0.6 to 1.2 V, depending on the layer, so only the mean of many is a prediction. A state's shares are of its weight inside VASP's PAW spheres, and another division would give other shares.", "zero_of_the_shifts": "The blank only adds HfO₂ to HfO₂, which should shift nothing, yet its vacuum step lies 0.41 ± 0.05 V from that of the stack with no layer, for an unknown cause. So the zero of these shifts is unsure by about that much, and those from the blank were mostly more negative than the measured ones. This layer's mean shift is negative from the blank and positive from the stack with no layer, so the calculation doesn't show which way it moves a threshold.", "threshold_shift_of_all_cells_V": {"mean": -0.281, "standard_error": 0.092, "cells": 128, "mean_from_the_stack_with_no_layer": 0.129}, "r2SCAN": {"vacuum_step_hafnia_less_silica_eV": -1.115, "slab_gap_eV": 2.783, "highest_filled_state_shares": {"Si": 0.0, "O": 0.91, "Hf": 0.06, "Yb": 0.02, "W": 0.0}, "lowest_empty_state_shares": {"Si": 0.0, "O": 0.2, "Hf": 0.07, "Yb": 0.01, "W": 0.72}, "threshold_shift_V": -0.409, "largest_force_left_eV_per_angstrom": 0.194, "dopants": {"W": {"effective_coordination_number": 4.35, "oxygen_bond_angstrom": 1.838, "share_of_its_oxygens_on_Si": 0.0, "share_of_its_oxygens_on_Hf": 0.64}, "Yb": {"effective_coordination_number": 5.41, "oxygen_bond_angstrom": 2.211, "share_of_its_oxygens_on_Si": 0.19, "share_of_its_oxygens_on_Hf": 0.46}}, "Si_O_Si_bridges": 46, "oxygens_on_one_Si": 4, "O_O_bonds": 0}, "structure_from_the_learned_potentials": {"cell_angstrom": [10.5, 10.5, 32.0], "elements": "Si O O O O O O O O O Si Si O Si O O O O O Si O O Si Si Si O O Si O O O O O Si Si Si Si O O O Si O Si O O Si O Si O O O O O O O Si Si O O Si O Si Si O O Si O O O O O Si Hf Hf O Hf Hf O O O Hf O Hf O O O O O O O O O O O Hf Hf O O O O O O O O O O O Hf O O O Hf O Hf Hf O Hf O O Hf O Hf Hf O O Hf O O Hf O O Hf Hf O Hf O O O Hf O Hf O O Hf O O O Yb O W W O O O W O O O O O O Yb W O O O O W O O Yb O O O O W O O Yb O Yb O Yb", "tags": "010010000000111110100001100110100011110101010110101010110010011000011110111212122212222222211122112221121221121212111212122211122111212111121221111111111111111111111111111111111111111", "positions_angstrom": [[1.001, 0.464, 6.433], [0.809, 9.464, 10.353], [0.733, 9.462, 5.807], [10.414, 1.648, 6.092], [5.587, 8.378, 12.113], [9.079, 9.995, 8.77], [3.467, 5.588, 7.646], [7.79, 6.24, 5.445], [2.524, 7.428, 5.82], [0.857, 7.606, 7.758], [3.625, 1.691, 6.897], [9.263, 5.832, 6.028], [9.062, 2.206, 12.459], [4.634, 8.071, 10.774], [6.285, 1.953, 12.565], [7.384, 4.234, 12.255], [7.679, 6.792, 11.674], [1.061, 4.887, 7.995], [2.1, 9.413, 13.034], [0.24, 6.236, 8.388], [2.949, 3.075, 7.384], [9.174, 3.035, 8.125], [0.988, 7.881, 6.156], [8.223, 5.322, 11.408], [2.346, 3.724, 11.434], [4.939, 6.402, 5.497], [7.831, 2.153, 6.067], [10.407, 1.604, 11.77], [0.295, 6.402, 9.968], [4.55, 7.909, 7.577], [4.691, 1.417, 10.588], [6.599, 3.22, 8.125], [0.977, 0.293, 8.039], [2.572, 4.368, 8.258], [7.592, 2.658, 11.938], [0.036, 10.486, 9.315], [0.516, 6.161, 11.539], [7.603, 9.175, 10.652], [10.41, 6.859, 5.435], [3.327, 7.394, 11.31], [3.802, 6.824, 6.612], [7.638, 2.381, 10.34], [9.294, 2.764, 6.501], [8.146, 4.834, 9.846], [5.089, 1.95, 6.229], [7.256, 8.308, 11.965], [2.659, 3.943, 9.84], [7.906, 3.385, 9.102], [1.191, 2.626, 11.861], [3.947, 0.714, 8.13], [4.226, 0.752, 13.257], [9.305, 6.053, 7.652], [10.276, 1.336, 10.179], [6.349, 5.993, 7.607], [1.808, 5.216, 11.946], [4.676, 1.844, 12.162], [7.565, 9.588, 9.101], [6.233, 4.165, 5.67], [0.559, 7.66, 12.212], [6.339, 5.727, 6.0], [6.504, 0.295, 8.875], [4.924, 0.376, 9.37], [0.862, 9.296, 11.986], [2.498, 0.951, 5.985], [7.126, 8.416, 8.082], [6.422, 2.822, 6.538], [9.533, 4.225, 5.776], [9.734, 5.302, 12.0], [5.57, 7.101, 9.861], [3.721, 3.203, 12.169], [4.458, 9.447, 9.96], [5.906, 7.376, 8.312], [10.457, 0.23, 20.709], [8.637, 8.416, 22.531], [6.054, 7.23, 20.45], [8.828, 7.02, 26.136], [7.418, 5.798, 21.182], [1.824, 8.275, 24.552], [2.624, 0.955, 18.519], [1.827, 0.3, 24.746], [3.576, 9.687, 25.035], [5.326, 8.275, 24.554], [8.568, 2.87, 22.304], [0.08, 5.871, 26.559], [3.576, 3.064, 26.506], [8.827, 5.548, 24.75], [0.077, 8.31, 26.508], [5.325, 3.024, 24.55], [7.073, 3.063, 26.506], [7.076, 8.313, 26.511], [3.578, 0.624, 26.56], [4.571, 2.514, 20.757], [4.088, 4.283, 22.79], [2.447, 2.033, 15.804], [3.577, 4.436, 25.035], [0.077, 9.685, 25.038], [0.896, 8.906, 20.38], [1.462, 3.166, 18.269], [0.077, 3.062, 26.504], [7.076, 0.623, 26.565], [1.827, 3.025, 24.55], [9.001, 4.282, 20.983], [0.055, 9.378, 22.808], [3.577, 5.873, 26.562], [8.774, 9.345, 20.641], [8.826, 8.275, 24.554], [5.329, 0.299, 24.746], [8.711, 1.774, 18.135], [1.45, 6.486, 22.372], [5.326, 5.55, 24.747], [9.974, 8.218, 15.367], [7.076, 9.686, 25.04], [5.759, 5.648, 17.548], [1.828, 7.02, 26.134], [5.218, 8.379, 22.114], [3.445, 7.984, 20.945], [2.895, 2.7, 19.574], [8.826, 0.299, 24.751], [7.039, 9.631, 22.754], [5.327, 1.77, 26.134], [10.22, 1.494, 22.398], [8.826, 1.771, 26.135], [5.326, 7.02, 26.136], [7.075, 5.874, 26.56], [1.893, 5.644, 16.934], [1.897, 8.358, 22.248], [6.707, 1.882, 22.188], [0.077, 0.623, 26.56], [1.828, 1.772, 26.133], [8.644, 8.557, 18.092], [1.834, 1.142, 20.919], [9.783, 7.683, 19.484], [7.075, 4.436, 25.035], [9.41, 6.822, 21.473], [0.078, 4.436, 25.034], [3.54, 9.252, 23.037], [8.773, 1.589, 20.269], [4.61, 3.019, 18.136], [0.365, 5.2, 21.43], [1.829, 5.55, 24.743], [9.86, 9.571, 16.865], [3.573, 8.314, 26.505], [8.826, 3.025, 24.551], [1.525, 2.354, 22.568], [3.328, 4.98, 19.238], [1.78, 3.694, 21.078], [6.745, 1.164, 18.507], [5.931, 9.774, 14.116], [7.615, 3.492, 17.684], [1.387, 1.655, 17.151], [2.35, 6.254, 18.531], [6.494, 8.92, 16.273], [0.079, 3.953, 22.988], [7.077, 7.097, 22.68], [4.946, 2.732, 22.515], [6.285, 4.392, 20.044], [1.543, 6.547, 14.571], [5.032, 10.045, 21.04], [6.077, 0.919, 15.52], [7.119, 4.311, 22.823], [10.206, 2.217, 16.725], [2.928, 0.003, 14.838], [6.033, 4.08, 18.32], [8.354, 0.351, 16.762], [0.821, 6.137, 19.613], [0.044, 0.138, 12.487], [3.596, 1.689, 23.01], [6.044, 10.49, 17.066], [1.212, 10.351, 16.323], [0.538, 7.712, 17.665], [6.925, 0.247, 20.564], [5.853, 9.389, 18.774], [4.121, 8.75, 14.595], [8.264, 6.359, 19.307], [10.373, 0.431, 18.584], [0.398, 6.733, 15.933], [9.733, 5.496, 15.935], [3.363, 7.68, 18.241], [3.735, 9.537, 19.362], [4.253, 10.357, 16.998], [6.694, 7.5, 18.341], [7.707, 9.001, 13.305], [2.983, 7.517, 13.358]]}, "structure_after_r2SCAN": {"cell_angstrom": [10.5, 10.5, 32.0], "elements": "Si O O O O O O O O O Si Si O Si O O O O O Si O O Si Si Si O O Si O O O O O Si Si Si Si O O O Si O Si O O Si O Si O O O O O O O Si Si O O Si O Si Si O O Si O O O O O Si Hf Hf O Hf Hf O O O Hf O Hf O O O O O O O O O O O Hf Hf O O O O O O O O O O O Hf O O O Hf O Hf Hf O Hf O O Hf O Hf Hf O O Hf O O Hf O O Hf Hf O Hf O O O Hf O Hf O O Hf O O O Yb O W W O O O W O O O O O O Yb W O O O O W O O Yb O O O O W O O Yb O Yb O Yb", "tags": "010010000000111110100001100110100011110101010110101010110010011000011110111212122212222222211122112221121221121212111212122211122111212111121221111111111111111111111111111111111111111", "positions_angstrom": [[1.001, 0.464, 6.433], [0.801, 9.469, 10.358], [0.733, 9.462, 5.807], [10.414, 1.648, 6.092], [5.569, 8.362, 12.108], [9.079, 9.995, 8.77], [3.467, 5.588, 7.646], [7.79, 6.24, 5.445], [2.524, 7.428, 5.82], [0.857, 7.606, 7.758], [3.625, 1.691, 6.897], [9.263, 5.832, 6.028], [9.045, 2.204, 12.447], [4.619, 8.075, 10.759], [6.263, 1.952, 12.559], [7.367, 4.236, 12.246], [7.665, 6.79, 11.654], [1.061, 4.887, 7.995], [2.076, 9.391, 13.042], [0.24, 6.236, 8.388], [2.949, 3.075, 7.384], [9.174, 3.035, 8.125], [0.988, 7.881, 6.156], [8.216, 5.321, 11.406], [2.336, 3.733, 11.429], [4.939, 6.402, 5.497], [7.831, 2.153, 6.067], [10.394, 1.613, 11.761], [0.288, 6.406, 9.966], [4.55, 7.909, 7.577], [4.681, 1.429, 10.577], [6.599, 3.22, 8.125], [0.977, 0.293, 8.039], [2.572, 4.368, 8.258], [7.574, 2.658, 11.935], [0.034, 10.487, 9.316], [0.506, 6.167, 11.54], [7.584, 9.172, 10.65], [10.41, 6.859, 5.435], [3.286, 7.432, 11.28], [3.802, 6.824, 6.612], [7.625, 2.382, 10.336], [9.294, 2.764, 6.501], [8.151, 4.83, 9.844], [5.089, 1.95, 6.229], [7.246, 8.3, 11.959], [2.668, 3.954, 9.839], [7.906, 3.385, 9.102], [1.169, 2.644, 11.826], [3.947, 0.714, 8.13], [4.192, 0.732, 13.225], [9.305, 6.053, 7.652], [10.261, 1.336, 10.172], [6.349, 5.993, 7.607], [1.806, 5.226, 11.941], [4.657, 1.839, 12.154], [7.565, 9.588, 9.101], [6.233, 4.165, 5.67], [0.513, 7.667, 12.199], [6.339, 5.727, 6.0], [6.504, 0.295, 8.875], [4.927, 0.384, 9.366], [0.842, 9.294, 11.993], [2.498, 0.951, 5.985], [7.126, 8.416, 8.082], [6.422, 2.822, 6.538], [9.533, 4.225, 5.776], [9.726, 5.301, 11.995], [5.551, 7.092, 9.856], [3.705, 3.201, 12.167], [4.475, 9.453, 9.955], [5.906, 7.376, 8.312], [10.379, 0.22, 20.61], [8.559, 8.374, 22.385], [5.919, 7.189, 20.316], [8.751, 6.95, 25.969], [7.343, 5.773, 21.038], [1.748, 8.205, 24.384], [2.523, 1.06, 18.413], [1.751, 0.23, 24.579], [3.5, 9.617, 24.868], [5.25, 8.205, 24.386], [8.509, 2.859, 22.141], [0.003, 5.801, 26.392], [3.5, 2.994, 26.339], [8.75, 5.478, 24.583], [0.0, 8.24, 26.341], [5.249, 2.954, 24.383], [6.996, 2.993, 26.338], [7.0, 8.243, 26.344], [3.502, 0.554, 26.393], [4.459, 2.434, 20.588], [3.924, 4.16, 22.649], [2.33, 2.083, 15.632], [3.5, 4.366, 24.868], [0.0, 9.615, 24.871], [0.77, 8.898, 20.267], [1.443, 3.289, 18.061], [0.001, 2.992, 26.337], [6.999, 0.553, 26.397], [1.751, 2.955, 24.383], [8.937, 4.265, 20.807], [-0.034, 9.334, 22.674], [3.501, 5.803, 26.395], [8.679, 9.328, 20.527], [8.749, 8.205, 24.386], [5.252, 0.229, 24.579], [8.619, 1.822, 18.088], [1.356, 6.45, 22.217], [5.249, 5.48, 24.58], [9.973, 8.267, 15.318], [7.0, 9.616, 24.873], [5.718, 5.687, 17.427], [1.752, 6.95, 25.966], [5.149, 8.311, 21.965], [3.26, 7.952, 20.701], [2.837, 2.81, 19.391], [8.749, 0.229, 24.584], [6.955, 9.578, 22.612], [5.251, 1.701, 25.966], [10.144, 1.481, 22.287], [8.75, 1.701, 25.968], [5.25, 6.951, 25.969], [6.999, 5.804, 26.393], [1.894, 5.801, 16.98], [1.791, 8.311, 22.102], [6.614, 1.851, 22.072], [0.001, 0.553, 26.393], [1.751, 1.702, 25.966], [8.59, 8.551, 17.975], [1.734, 1.072, 20.829], [9.704, 7.69, 19.381], [6.999, 4.366, 24.868], [9.324, 6.786, 21.356], [0.001, 4.366, 24.867], [3.466, 9.118, 22.872], [8.674, 1.586, 20.206], [4.493, 3.107, 17.977], [0.279, 5.178, 21.263], [1.753, 5.48, 24.576], [9.803, 9.616, 16.81], [3.496, 8.244, 26.338], [8.749, 2.955, 24.384], [1.448, 2.334, 22.4], [3.324, 5.09, 19.219], [1.659, 3.661, 20.881], [6.636, 1.294, 18.462], [5.905, 9.751, 14.103], [7.582, 3.521, 17.536], [1.29, 1.732, 17.022], [2.398, 6.441, 18.573], [6.419, 8.958, 16.2], [0.002, 3.93, 22.819], [6.989, 7.074, 22.521], [4.831, 2.617, 22.362], [6.207, 4.367, 19.925], [1.543, 6.575, 14.544], [4.946, 9.99, 20.941], [6.011, 0.96, 15.437], [7.107, 4.298, 22.67], [10.072, 2.225, 16.636], [2.886, 0.015, 14.825], [5.981, 4.098, 18.179], [8.235, 0.362, 16.777], [0.756, 6.184, 19.506], [0.041, 0.151, 12.487], [3.492, 1.552, 22.861], [6.02, 10.569, 17.015], [1.151, 10.396, 16.252], [0.508, 7.853, 17.626], [6.849, 0.203, 20.48], [5.876, 9.469, 18.715], [4.09, 8.773, 14.589], [8.155, 6.386, 19.199], [10.282, 0.466, 18.504], [0.407, 6.788, 15.925], [9.73, 5.547, 15.943], [3.464, 7.806, 18.083], [3.682, 9.639, 19.236], [4.207, 10.434, 16.987], [6.609, 7.543, 18.222], [7.695, 8.993, 13.301], [3.013, 7.507, 13.349]]}, "run_times": ["melt and quench of 2 cells with the learned potential PET-MAD, 64 runs (183 atoms): 2,363 to 5,221 s each on 4 vCPUs (AMD EPYC, Intel Xeon).", "r²SCAN relaxation in VASP, 128 runs (183 atoms): 1,918 to 6,652 s each on 16 vCPUs (AMD EPYC, Intel Xeon).", "HSE06 single point in VASP, 4 runs (183 atoms): 1,917 to 3,871 s each on 16 vCPUs (AMD EPYC)."]}